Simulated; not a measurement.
{"formula": "K2PbCr2O8", "space_group": "R-3m", "property": "dielectric response", "method": {"name": "r²SCAN perturbation theory, at 0 K", "program": "dft", "known_error": "In our tests of r²SCAN on salts of Pb or Bi, without spin–orbit coupling, no electronic permittivity under 10 was compared with a measurement."}, "notes": ["The indices and the reflectance, at normal incidence, hold well below the gap and above the vibrations, and the polarisability is by Clausius and Mossotti's relation. A single permittivity is a mean over directions, and the single index and the reflectance follow from the mean electronic permittivity. The principal indices are listed lowest first, and the birefringence is their spread.", "Tensors have x along a and y in the plane of a and b, and a Born tensor is that of the atom at its site's listed position, with a row for each direction of the field. An element's sites are numbered in the structure's order.", "The listed frequencies are harmonic, at Γ and transverse, with each degenerate set given once, and a negative one is imaginary. Stability away from Γ wasn't calculated.", "The remaining notes are on the crystal's structure and ground state.", "In a chromate or an alkali metal's vanadate, the gap in r²SCAN can be too wide, as four were by 15 to 23% in our tests.", "With spin–orbit coupling a gap in r²SCAN is usually too narrow, so it needn't be nearer the real one than the gap without."], "caution": "Some of these results are doubtful; see the notes after them.", "values": {"static_permittivity": null, "electronic_permittivity": 3.65, "ionic_permittivity": null, "refractive_index": 1.91, "principal_refractive_indices": [1.751, 1.985, 1.985], "birefringence": 0.234, "reflectance_below_the_gap": 0.098, "electronic_polarisability_Å3_per_formula_unit": 21.9, "static_permittivity_tensor": null, "electronic_permittivity_tensor": [[3.94, 0, 0], [0, 3.94, 0], [0, 0, 3.07]], "born_charges_e": [{"site": "K", "mean": 1.39, "tensor": [[1.24, 0, 0], [0, 1.24, 0], [0, 0, 1.67]]}, {"site": "Pb", "mean": 3.25, "tensor": [[3.6, 0, 0], [0, 3.6, 0], [0, 0, 2.53]]}, {"site": "Cr", "mean": 3.06, "tensor": [[3.57, 0, 0], [0, 3.57, 0], [0, 0, 2.05]]}, {"site": "O1", "mean": -0.95, "tensor": [[-0.5, 0, 0], [0, -0.5, 0], [0, 0, -1.85]]}, {"site": "O2", "mean": -1.71, "tensor": [[-2.75, 1.23, 0.22], [1.23, -1.33, -0.13], [0.21, -0.12, -1.05]]}], "infrared_active_frequencies_cm-1": [-31, 82, 95, 116, 180, 356, 387, 388, 877, 893, 965], "permittivity_that_each_adds": null, "other_optical_frequencies_cm-1": [100, 103, 108, 121, 130, 133, 181, 355, 410, 419, 885, 907, 967], "highest_polar_longitudinal_frequency_cm-1": 994}, "structure": {"cell": {"a": 5.693, "c": 20.885}, "sites": [["K", "6c", 0, 0, 0.1983], ["Pb", "3a", 0, 0, 0], ["Cr", "6c", 0, 0, 0.4006], ["O", "6c", 0, 0, 0.3231], ["O", "18h", 0.1584, 0.8416, 0.5739]], "relaxed_in": "r²SCAN", "starting_structure": "a calculated one from the Materials Cloud three-dimensional crystals database, as copied in the data set Massive Atomic Diversity"}, "ground_state": {"method": "r²SCAN", "program": "dft", "energy_above_hull_meV_per_atom": 0, "magnetic_order": "none"}, "notes_on_the_results": {"notes": ["The static permittivity is too unsure to count as a result. A vibration at Γ is imaginary, at 31i cm⁻¹, so in r²SCAN the crystal would distort, unless zero-point motion or heat holds it. The ions' response holds only at a minimum. Moving the atoms along the vibration at 31i cm⁻¹ would lower the space group to Cm or C2, or further, depending on how its components are combined. From the electrons and the real vibrations alone, the static permittivity would be 13.8 in the plane of a and b and 8.37 along c, with a mean of 12.0. That leaves out a polar vibration that came out imaginary or at zero, so a real crystal's value may be far higher for a field along that vibration's dipole.", "The lowest optical vibration's kinetic energy is 55% O and 34% Pb, and the highest one's 70% O and 30% Cr.", "By site, the lowest vibration's kinetic energy is 38% O1, 34% Pb and 18% O2.", "The structure's symmetry forbids piezoelectricity."]}, "run_times": {"this_property": ["r²SCAN DFPT Γ-point phonons, permittivity and Born charges with their ground state (13 atoms, 108 k-points, further k-points of its own for the field's response): 26 s on 16 vCPUs (AMD EPYC)."]}}